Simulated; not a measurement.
{"fragment": "SiH2I", "formula": "SiH2I", "covered_by": "Si*, 12 in the cell, or 8.9 a nm²", "face": "Mo₃Si(110)", "about": "Part of a network of reactions for the thermal atomic layer deposition of Mo3Si on itself. The slab was cut from the crystal at rev-vdW-DF2's lattice (a = 4.891 Å), and is 6.7 Å thick, with its lowest 44% of atoms held and Si outermost. In rev-vdW-DF2 it had the lowest surface energy of 15 endings of 5 low-index faces that aren't polar, each in its smallest cell, at chemical potentials midway between those of the film's equilibria with its two neighbouring solids. In rev-vdW-DF2's tests of this slab with Cl, CO and an adatom, a finer k-mesh than the energies' moved an energy of adsorption by up to 0.008 eV (0.5%), a wider cell (where the site was the same) by 0.005 eV (0.3%), and more held layers by 0.05 eV (3.1%), where the percentages are of those energies' mean size.", "method": "Plane-wave PAW DFT in our DFT code. rev-vdW-DF2 made the structures and vibrations, from starts that learned potentials proposed, and r²SCAN+rVV10, optB88-vdW and RPBE are single points on those structures. optB88-vdW is close kin to rev-vdW-DF2, so their agreement shows little. RPBE has no dispersion, so it binds large fragments too weakly, to the slab and to each other. A star marks what is adsorbed. Energies are electronic, with no zero-point energy unless they say so. PET-MAD ran with D3 dispersion. The slab is Mo48Si24, with its lowest 32 atoms held, in a cell of 1.35 nm² by 25 Å, with a dipole correction. Its k-mesh is 2×2 shifted for structures and 3×3 shifted for energies, which are extrapolated from a Gaussian smearing of 0.2 eV. Each energy had a search for lower electronic states. rev-vdW-DF2's also tested for a magnet, and the other methods have spin only where it found one. In a bond or a structure the slab's atoms are marked (s) and the layer's (l), and z is from the slab's highest atom under the layer alone. Atoms count as bonded within 1.22 times the sum of their covalent radii plus 0.1 Å, and hollows of different stacking aren't told apart. Wavenumbers are with the slab held still, so by the reduced mass the stretch of a bond to one of its atoms is too low, by up to about half where that atom is much the lighter. The layer is held still too, so the stretch of a heavy atom's bond to one of its light atoms can be several times too low. The layer serves as the surface. Its atoms stay near their places in the lowest arrangement found in which all touch the slab, and none of the slab's moves by over about 1.8 Å. Each energy is taken against that layer alone. Whatever the equation names is added to the whole layer. Whether such a layer would form, or last at a process's temperature, isn't tested here.", "the_layer_alone_in_rev-vdW-DF2": {"copies_by_their_bonds": {"Si to 3 Mo and 2 Si": 6, "Si to 2 Mo and 2 Si": 4, "Si to 3 Mo and 1 Si": 2}, "contacts_of_bonding_length_between_copies": {"Si–Si": 9}}, "known_errors": ["Against 9 binding energies of H, O and small molecules on Ru, Rh and Ir, derived from measurements, the mean absolute error was 0.33 eV (29% of the mean size) in rev-vdW-DF2, 0.49 (43%) in r²SCAN+rVV10, 0.33 (29%) in optB88-vdW and 0.29 (25%) in RPBE. In rev-vdW-DF2, all of them were too strong. RPBE's error is mostly that of NH₃ and two alkanes, which it binds too weakly or not at all. In rev-vdW-DF2, 7 differences between them of over 0.2 eV (0.61 on average) were 25% off, and 100% had the right sign. So rev-vdW-DF2 missed our pass mark (0.2 eV and 25%, with differences under 50% off and 85% right in sign). Trends between faces are barely tested. No measured case had a halogen, a precursor or a large ligand, or was on Mo or a compound.", "That check is of clean faces. Among spectators only two values were checked, water's binding among O on Ru and CO's barrier to burning among O on Rh (with 0.44 of a layer, against the measured 0.5), and the mean absolute error was 0.18 eV (20% of the mean size) in rev-vdW-DF2, 0.33 (37%) in r²SCAN+rVV10, 0.18 (21%) in optB88-vdW and 0.27 (30%) in RPBE. These are too few for a pass.", "A lower arrangement may exist. A fragment that is no step's reactant has seldom had such a start.", "Of 161 random states and tops on covered faces, a search twice as long from another seed found one lower by over 0.1 eV for 29 (18%), by 1.12 eV at most, and only a higher one for 25. It found one for 1 of the 2 that had none.", "In 14 random cases with no spin in the narrower cells, VASP's r²SCAN+rVV10 gave the saddles' heights over their two ends within 0.008 eV of this program's on average (1.0% of their mean size), and 0.04 eV at worst."], "search": "The learned potential PET-MAD relaxed 40 starts, and then 16 changes to the lowest. Another learned potential relaxed the lowest again, with more starts. DFT relaxed 5 of the proposed structures.", "reaction": "SiH4(g) + HI(g) → SiH2I* + 1.5 H2(g)", "its_energy_eV": {"covered": {"rev-vdW-DF2": -1.74, "r²SCAN+rVV10": -1.76, "optB88-vdW": -1.64, "RPBE": -0.78, "range": "0.98 eV, 66% of their mean size (0.12 eV without RPBE)", "signs": "agree"}, "clean": {"rev-vdW-DF2": -2.01, "r²SCAN+rVV10": -1.99, "optB88-vdW": -2.01, "RPBE": -1.2}}, "rise_from_the_clean_face_eV": {"rev-vdW-DF2": 0.27, "r²SCAN+rVV10": 0.23, "optB88-vdW": 0.36, "RPBE": 0.42, "range": "0.19 eV, 59% of their mean size (0.13 eV without RPBE)", "signs": "agree"}, "in_rev-vdW-DF2": {"bonded": "Si to 2 Mo and 2 Si; H to 1 Mo", "bonded_on_the_clean_face": "Si to 1 Mo; I to 1 Mo", "bonds_to_the_slab_Å": {"Si1–Mo(s)": [2.5, 2.8], "Si1–Si(s)": [2.65, 2.83], "H2–Mo(s)": [1.84]}, "own_bonds_Å": {"Si1–H2": 1.71, "Si1–H3": 1.5, "Si1–I4": 2.54}, "bader_charge_e": -0.32, "bader_charges_e": {"Si1": 1.27, "H2": -0.51, "H3": -0.62, "I4": -0.46}, "work_function_eV": {"the_layer_alone": 4.97, "with_it": 5.09}, "wavenumbers_cm-1": "33 46 87 193 237 345 547 635 727 1137 1455 2061", "structure_Å": "Si1 0.00 0.00 1.61; H2 -0.48 1.62 1.35; H3 -1.19 -0.21 2.51; I4 1.70 0.44 3.45; Mo(s) 0.48 -1.14 -0.57; Mo(s) -0.38 1.82 -0.48; Si(s) -1.97 -0.28 -0.14; Si(s) 2.05 0.92 -0.10"}, "doubts": ["Some of these results are doubtful; see the notes after them."], "notes_on_the_results": {"doubts": ["In rev-vdW-DF2 2 of 5 starts of SiH2I* on the clean face didn't stay as they were. The lowest of those became SiH2* + I*, 0.51 eV below the given state, which may be short-lived."]}, "run_times": ["a search for a fragment's layers with the learned potential PET-MAD (104 atoms): 2,033 s on 16 vCPUs (AMD EPYC).", "anneals by molecular dynamics, and relaxations with a learned potential, and not DFT (84 atoms): 94 s on one shared H100.", "relaxations with a learned potential, and not DFT, 2 runs (84 to 88 atoms): 1 to 14 s each on one shared H100.", "rev-vdW-DF2 relaxation of a slab in our DFT code, 10 runs (84 to 88 atoms): 54 to 216 s each on 16 vCPUs (AMD EPYC, Intel Xeon).", "rev-vdW-DF2 single point on a slab in our DFT code, with a search for lower electronic states, 4 runs (84 to 88 atoms): 22 to 727 s each on 16 vCPUs (AMD EPYC, Intel Xeon).", "a search for a fragment's poses with the learned potential PET-MAD (88 atoms): 159 s on 16 vCPUs (AMD EPYC).", "r²SCAN+rVV10 single point on a slab in our DFT code, with a search for lower electronic states, 2 runs (84 to 88 atoms): 178 to 233 s each on 16 vCPUs (AMD EPYC, Intel Xeon).", "optB88-vdW single point on a slab in our DFT code, with a search for lower electronic states, 2 runs (84 to 88 atoms): 41 to 70 s each on 16 vCPUs (AMD EPYC, Intel Xeon).", "RPBE single point on a slab in our DFT code, with a search for lower electronic states, 2 runs (84 to 88 atoms): 61 to 130 s each on 16 vCPUs (Intel Xeon).", "rev-vdW-DF2 force constants of an adsorbate by finite differences in our DFT code (88 atoms): 322 s on 16 vCPUs (AMD EPYC)."]}